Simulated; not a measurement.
{"material": "amorphous Hf₂Y₂O₇ on AlGaAs₂", "family": "amorphous insulators on silicon, germanium and other cubic channels", "design": {"channel": "AlGaAs2", "host": "Hf", "guest": "Y", "share": 0.5, "nitrogen": 0}, "what": "one periodic stack of amorphous Hf₂Y₂O₇ and AlGaAs₂(001), with two interfaces", "formula": "Al24Ga24Hf22Y22As40O89", "method": "A stack is periodic, with two abrupt interfaces on AlGaAs₂(001), and has no native oxide, interlayer, hydrogen or fixed charge. Both of the channel's faces end in Al and Ga. The insulator has just enough extra anions to take the electrons of the faces' cut bonds. The channel is an unstrained, ordered cell of eight atoms, and not a random alloy. The insulator was melted and quenched between the faces by the learned potential PET-MAD, with every mass set to 25 u, under restraints that keep the channel whole, its back bonds free of anions, the anions apart and the film unpolarised. Then r²SCAN relaxed it for up to about eight steps at one k-point, with the channel's inner planes held, and lined up the two sides by the potentials at their atoms. The insulator's edges are medians over 6 cells of the glass alone, which PET-MAD quenched and r²SCAN relaxed. They are from PBE0 with 1/ε∞ of exact exchange, in one snapshot of PET-MAD's zero-point and 300 K vibrations. The channel's edges are HSE06's at r²SCAN's lattice, with the valence edge raised as spin–orbit coupling raises r²SCAN's. The code is our DFT code, but for the channel's lattice and spin–orbit shift and the glass's ε∞, which are VASP's.", "check_against_measurements": {"summary": "This method failed its check, against internal photoemission from one group on 12 channels and photoemission from seven groups on silicon. Between channels, a change in the insulator's conduction edge over the channel's valence edge was 0.68 eV off (root mean square), where 0.5 was allowed and predicting no change gives 0.70. A change of insulator was 0.69 eV off for electrons, against 0.64, and 0.87 for holes, against 0.92. Without silica, both were about twice as far off as predicting no change. Against internal photoemission, the conduction edges of insulators other than silica lay 0.5 eV too low on silicon, on average, and 0.5 eV too high on germanium. Barriers for holes were 0.7 eV too high on average, and Al₂O₃'s and HfO₂'s on silicon 0.9 to 2.3 eV too high. Nine of the alloy channels weren't compared, SiGe among them. The channel's gap, which the barrier for electrons subtracts, is unchecked, as are the density, the permittivity and the bonds.", "properties": {}}, "caveats": ["The potential feels no long-range field, and it sets where the ions near the interface end up, and so the interface's dipole. Melting eight pairs again in r²SCAN moved their mean barriers by up to 0.7 eV, and the standard errors leave that out.", "A stack has a gap if r²SCAN gives it over 0.3 eV at its one k-point. The others are averaged in, and the mean is unsound if they are the majority.", "By our own rule, a cell is partly crystallised if its cations' strongest Bragg peak is over half a perfect crystal's. Glassy ones have 0.15 to 0.4 of it, and some lie between.", "The hybrid's gaps of these glasses can miss those of real films by about 2 eV either way. Silica's is 9.9 eV against a measured 8.9 (Afanas'ev and Stesmans, 2000)."], "this_stack": {"electron_barrier_ev": 0.932, "hole_barrier_ev": 3.517, "r2scan_gap_at_one_k_point_ev": 2.099}, "mean_of_all_stacks": {"electron_barrier_ev": 1.375, "hole_barrier_ev": 3.074, "percent_with_a_gap": 100.0}, "partly_crystallised": false, "strongest_bragg_peak_of_the_cations": 0.321, "mean_atom_of_the_channel_faces": {"bonds_to_insulator_anions": 2.25, "bonds_to_insulator_cations": 0.188, "bonds_along_the_face": 0.0, "share_with_under_four_bonds": 0.0}, "largest_force_left_ev_angstrom": 0.053, "quench_ps": 13.8, "structure_from_learned_potential": {"lattice_angstrom": [[11.347, 0.0, 0.0], [0.0, 11.347, 0.0], [0.0, 0.0, 29.867]], "sites_fractional": [["Al", 0.0259, 0.0122, 0.4753], ["Ga", 0.2209, 0.2348, 0.4761], ["Al", 0.974, 0.487, 0.4789], ["Ga", 0.2622, 0.7512, 0.4641], ["Al", 0.4565, 0.9664, 0.4872], ["Ga", 0.7582, 0.2656, 0.4778], ["Al", 0.4987, 0.5275, 0.481], ["Ga", 0.7185, 0.7147, 0.4697], ["As", 0.1179, 0.3804, 0.4301], ["As", 0.3747, 0.1233, 0.4346], ["As", 0.1234, 0.8761, 0.423], ["As", 0.3807, 0.6191, 0.4222], ["As", 0.6124, 0.3773, 0.4337], ["As", 0.873, 0.1226, 0.4323], ["As", 0.6135, 0.8781, 0.4331], ["As", 0.8736, 0.6209, 0.4263], ["Al", 0.9962, 0.2486, 0.3815], ["Ga", 0.2534, 0.0033, 0.3805], ["Al", 0.9965, 0.7496, 0.3792], ["Ga", 0.2469, 0.4967, 0.3793], ["Al", 0.4966, 0.2487, 0.3835], ["Ga", 0.7458, 0.9977, 0.3831], ["Al", 0.5036, 0.7538, 0.3793], ["Ga", 0.7443, 0.4931, 0.3813], ["As", 0.1246, 0.125, 0.3324], ["As", 0.3754, 0.375, 0.3324], ["As", 0.1246, 0.625, 0.3324], ["As", 0.3754, 0.875, 0.3324], ["As", 0.6246, 0.125, 0.3324], ["As", 0.8754, 0.375, 0.3324], ["As", 0.6246, 0.625, 0.3324], ["As", 0.8754, 0.875, 0.3324], ["Al", 0.0, 0.0, 0.2849], ["Ga", 0.25, 0.25, 0.2849], ["Al", 0.0, 0.5, 0.2849], ["Ga", 0.25, 0.75, 0.2849], ["Al", 0.5, 0.0, 0.2849], ["Ga", 0.75, 0.25, 0.2849], ["Al", 0.5, 0.5, 0.2849], ["Ga", 0.75, 0.75, 0.2849], ["As", 0.1246, 0.375, 0.2375], ["As", 0.3754, 0.125, 0.2375], ["As", 0.1246, 0.875, 0.2375], ["As", 0.3754, 0.625, 0.2375], ["As", 0.6246, 0.375, 0.2375], ["As", 0.8754, 0.125, 0.2375], ["As", 0.6246, 0.875, 0.2375], ["As", 0.8754, 0.625, 0.2375], ["Al", 0.0, 0.25, 0.19], ["Ga", 0.25, 0.0, 0.19], ["Al", 0.0, 0.75, 0.19], ["Ga", 0.25, 0.5, 0.19], ["Al", 0.5, 0.25, 0.19], ["Ga", 0.75, 0.0, 0.19], ["Al", 0.5, 0.75, 0.19], ["Ga", 0.75, 0.5, 0.19], ["As", 0.1246, 0.125, 0.1425], ["As", 0.3754, 0.375, 0.1425], ["As", 0.1246, 0.625, 0.1425], ["As", 0.3754, 0.875, 0.1425], ["As", 0.6246, 0.125, 0.1425], ["As", 0.8754, 0.375, 0.1425], ["As", 0.6246, 0.625, 0.1425], ["As", 0.8754, 0.875, 0.1425], ["Al", 0.0035, 0.9962, 0.0949], ["Ga", 0.2508, 0.2488, 0.0927], ["Al", 0.0002, 0.5008, 0.0929], ["Ga", 0.2529, 0.7475, 0.0911], ["Al", 0.5061, 0.9964, 0.0943], ["Ga", 0.7553, 0.2424, 0.0951], ["Al", 0.5027, 0.4986, 0.094], ["Ga", 0.7518, 0.7477, 0.0925], ["As", 0.1175, 0.3714, 0.0444], ["As", 0.3874, 0.1265, 0.0466], ["As", 0.1133, 0.8621, 0.044], ["As", 0.3931, 0.6241, 0.0395], ["As", 0.6179, 0.3596, 0.0492], ["As", 0.8935, 0.1303, 0.047], ["As", 0.6178, 0.8644, 0.0454], ["As", 0.8864, 0.6306, 0.0414], ["Al", 0.9882, 0.2626, 0.9835], ["Ga", 0.2514, 0.9926, 0.0078], ["Al", 0.9924, 0.7881, 0.9742], ["Ga", 0.26, 0.49, 0.0005], ["Al", 0.4863, 0.2723, 0.9869], ["Ga", 0.768, 0.9849, 0.011], ["Al", 0.5132, 0.6658, 0.9678], ["Ga", 0.7571, 0.4793, 0.0091], ["Y", 0.4858, 0.4194, 0.5886], ["Hf", 0.2627, 0.2303, 0.939], ["O", 0.685, 0.8634, 0.5806], ["O", 0.3122, 0.4808, 0.6116], ["O", 0.5853, 0.7921, 0.9434], ["O", 0.1084, 0.9474, 0.8417], ["O", 0.6392, 0.0884, 0.6297], ["O", 0.0783, 0.311, 0.7123], ["O", 0.0076, 0.5083, 0.5367], ["O", 0.1972, 0.5694, 0.9498], ["O", 0.0402, 0.0352, 0.7556], ["O", 0.9936, 0.167, 0.8506], ["O", 0.0955, 0.8472, 0.9335], ["O", 0.5885, 0.4703, 0.8536], ["O", 0.06, 0.4641, 0.6397], ["O", 0.1129, 0.0163, 0.5893], ["O", 0.6014, 0.3178, 0.9479], ["O", 0.9869, 0.6853, 0.7141], ["Y", 0.5174, 0.3023, 0.8811], ["Y", 0.6393, 0.0524, 0.8229], ["Y", 0.5144, 0.9797, 0.9453], ["O", 0.8112, 0.3396, 0.6224], ["Hf", 0.8531, 0.8658, 0.5547], ["O", 0.659, 0.5903, 0.9698], ["Hf", 0.055, 0.8565, 0.7334], ["O", 0.5911, 0.6406, 0.4999], ["O", 0.2211, 0.3031, 0.5353], ["O", 0.4425, 0.0131, 0.6652], ["O", 0.774, 0.4078, 0.7962], ["O", 0.2032, 0.6812, 0.5162], ["Hf", 0.9322, 0.0116, 0.81], ["O", 0.3493, 0.9183, 0.5885], ["Hf", 0.5244, 0.5189, 0.7908], ["O", 0.8701, 0.0311, 0.5836], ["Y", 0.0119, 0.7739, 0.8575], ["Y", 0.2375, 0.4071, 0.6719], ["Hf", 0.8484, 0.4243, 0.5612], ["O", 0.5103, 0.7777, 0.6257], ["O", 0.3196, 0.3361, 0.8851], ["Y", 0.7548, 0.0039, 0.7085], ["O", 0.8077, 0.1641, 0.7896], ["O", 0.9883, 0.9068, 0.5147], ["O", 0.0967, 0.3141, 0.9413], ["Hf", 0.2675, 0.7789, 0.9223], ["O", 0.5917, 0.1077, 0.7312], ["O", 0.9353, 0.6767, 0.9327], ["O", 0.7201, 0.6229, 0.7002], ["Hf", 0.8638, 0.2917, 0.836], ["O", 0.7715, 0.945, 0.7787], ["O", 0.2047, 0.8163, 0.7598], ["Y", 0.7191, 0.294, 0.7415], ["O", 0.7289, 0.6976, 0.8803], ["O", 0.3364, 0.0476, 0.754], ["O", 0.8351, 0.5699, 0.6123], ["O", 0.3345, 0.8754, 0.4956], ["Hf", 0.9806, 0.3106, 0.6552], ["O", 0.3647, 0.4232, 0.8027], ["Hf", 0.5279, 0.9488, 0.5981], ["O", 0.9045, 0.8988, 0.6899], ["O", 0.1739, 0.7426, 0.6176], ["Y", 0.1755, 0.138, 0.7205], ["O", 0.5769, 0.5591, 0.6357], ["Y", 0.0263, 0.4922, 0.9245], ["Y", 0.2178, 0.5071, 0.5488], ["Hf", 0.1441, 0.2846, 0.8443], ["O", 0.5264, 0.0062, 0.536], ["O", 0.1867, 0.695, 0.8698], ["O", 0.7427, 0.2395, 0.5406], ["Y", 0.0078, 0.4819, 0.7502], ["O", 0.4118, 0.6443, 0.8195], ["O", 0.4113, 0.6567, 0.9209], ["Hf", 0.7759, 0.1692, 0.5992], ["O", 0.8985, 0.9386, 0.87], ["O", 0.8574, 0.392, 0.4931], ["O", 0.2268, 0.2191, 0.7913], ["O", 0.3588, 0.2593, 0.7065], ["Hf", 0.9875, 0.9826, 0.6371], ["O", 0.4423, 0.2491, 0.6123], ["Hf", 0.3993, 0.2642, 0.7754], ["O", 0.4777, 0.1724, 0.8254], ["Y", 0.008, 0.6535, 0.6406], ["O", 0.1439, 0.2255, 0.638], ["O", 0.6567, 0.6461, 0.7966], ["O", 0.6817, 0.0785, 0.9672], ["Y", 0.047, 0.0383, 0.9092], ["O", 0.1263, 0.4549, 0.8644], ["O", 0.9004, 0.6175, 0.8083], ["Hf", 0.4765, 0.9515, 0.7341], ["O", 0.1713, 0.0951, 0.9681], ["Hf", 0.1224, 0.1879, 0.5707], ["O", 0.4357, 0.1658, 0.9402], ["O", 0.116, 0.1185, 0.5021], ["Hf", 0.7638, 0.5494, 0.8428], ["O", 0.3402, 0.8941, 0.9686], ["O", 0.8581, 0.3655, 0.9743], ["O", 0.9583, 0.8345, 0.7885], ["Hf", 0.7299, 0.4812, 0.6578], ["O", 0.4101, 0.4803, 0.5249], ["O", 0.9207, 0.1599, 0.9442], ["Y", 0.2962, 0.8604, 0.6522], ["O", 0.9498, 0.8219, 0.6059], ["O", 0.4744, 0.5822, 0.7282], ["O", 0.4057, 0.7956, 0.7099], ["Hf", 0.5548, 0.6969, 0.6845], ["Hf", 0.5022, 0.1907, 0.6672], ["O", 0.7172, 0.2135, 0.8754], ["O", 0.7981, 0.7181, 0.5255], ["Hf", 0.7549, 0.7272, 0.9442], ["Y", 0.5318, 0.781, 0.8581], ["O", 0.8593, 0.4053, 0.7028], ["O", 0.5953, 0.9579, 0.8805], ["O", 0.9704, 0.2683, 0.5793], ["O", 0.0098, 0.3489, 0.8029], ["O", 0.8518, 0.8662, 0.9731], ["Y", 0.1921, 0.8536, 0.5525], ["O", 0.5075, 0.9104, 0.7978], ["O", 0.3542, 0.3582, 0.9777], ["O", 0.1351, 0.9606, 0.6793], ["O", 0.5524, 0.3543, 0.7641], ["O", 0.6764, 0.4687, 0.5622], ["Y", 0.2847, 0.0024, 0.8278], ["Y", 0.3062, 0.6609, 0.7557], ["Y", 0.3013, 0.533, 0.872], ["O", 0.2113, 0.1381, 0.881], ["O", 0.3587, 0.8769, 0.8787], ["O", 0.6264, 0.3259, 0.6745], ["O", 0.86, 0.4317, 0.8807], ["O", 0.6347, 0.8519, 0.7095], ["Y", 0.7999, 0.7372, 0.7567], ["Hf", 0.7541, 0.2231, 0.9415], ["O", 0.1905, 0.5288, 0.7271], ["Y", 0.6487, 0.6663, 0.5723], ["O", 0.8913, 0.1346, 0.661]]}, "structure_after_r2scan": {"lattice_angstrom": [[11.347, 0.0, 0.0], [0.0, 11.347, 0.0], [0.0, 0.0, 29.867]], "sites_fractional": [["Al", 0.031, 0.0161, 0.4762], ["Ga", 0.2257, 0.2375, 0.4766], ["Al", 0.981, 0.4894, 0.4782], ["Ga", 0.2692, 0.7542, 0.4641], ["Al", 0.4652, 0.9712, 0.4857], ["Ga", 0.7637, 0.2704, 0.4788], ["Al", 0.5043, 0.5304, 0.48], ["Ga", 0.7259, 0.7188, 0.4694], ["As", 0.1216, 0.3801, 0.43], ["As", 0.3766, 0.126, 0.4345], ["As", 0.1268, 0.878, 0.4242], ["As", 0.383, 0.6199, 0.422], ["As", 0.6167, 0.3781, 0.4342], ["As", 0.8758, 0.1247, 0.4335], ["As", 0.6187, 0.8798, 0.4326], ["As", 0.8777, 0.6228, 0.4263], ["Al", 0.9975, 0.2494, 0.3815], ["Ga", 0.2552, 0.0048, 0.3803], ["Al", 0.9995, 0.7521, 0.3792], ["Ga", 0.2483, 0.4978, 0.3788], ["Al", 0.4987, 0.2504, 0.3833], ["Ga", 0.7487, 0.9998, 0.3826], ["Al", 0.5057, 0.7554, 0.3792], ["Ga", 0.7468, 0.4951, 0.3811], ["As", 0.1246, 0.125, 0.3324], ["As", 0.3754, 0.375, 0.3324], ["As", 0.1246, 0.625, 0.3324], ["As", 0.3754, 0.875, 0.3324], ["As", 0.6246, 0.125, 0.3324], ["As", 0.8754, 0.375, 0.3324], ["As", 0.6246, 0.625, 0.3324], ["As", 0.8754, 0.875, 0.3324], ["Al", 0.0, 0.0, 0.2849], ["Ga", 0.25, 0.25, 0.2849], ["Al", 0.0, 0.5, 0.2849], ["Ga", 0.25, 0.75, 0.2849], ["Al", 0.5, 0.0, 0.2849], ["Ga", 0.75, 0.25, 0.2849], ["Al", 0.5, 0.5, 0.2849], ["Ga", 0.75, 0.75, 0.2849], ["As", 0.1246, 0.375, 0.2375], ["As", 0.3754, 0.125, 0.2375], ["As", 0.1246, 0.875, 0.2375], ["As", 0.3754, 0.625, 0.2375], ["As", 0.6246, 0.375, 0.2375], ["As", 0.8754, 0.125, 0.2375], ["As", 0.6246, 0.875, 0.2375], ["As", 0.8754, 0.625, 0.2375], ["Al", 0.0, 0.25, 0.19], ["Ga", 0.25, 0.0, 0.19], ["Al", 0.0, 0.75, 0.19], ["Ga", 0.25, 0.5, 0.19], ["Al", 0.5, 0.25, 0.19], ["Ga", 0.75, 0.0, 0.19], ["Al", 0.5, 0.75, 0.19], ["Ga", 0.75, 0.5, 0.19], ["As", 0.1246, 0.125, 0.1425], ["As", 0.3754, 0.375, 0.1425], ["As", 0.1246, 0.625, 0.1425], ["As", 0.3754, 0.875, 0.1425], ["As", 0.6246, 0.125, 0.1425], ["As", 0.8754, 0.375, 0.1425], ["As", 0.6246, 0.625, 0.1425], ["As", 0.8754, 0.875, 0.1425], ["Al", 0.0016, 0.9985, 0.0945], ["Ga", 0.2494, 0.249, 0.0929], ["Al", 0.9979, 0.5026, 0.0932], ["Ga", 0.2512, 0.75, 0.091], ["Al", 0.5046, 0.997, 0.0945], ["Ga", 0.754, 0.2434, 0.0952], ["Al", 0.5011, 0.5005, 0.0942], ["Ga", 0.7508, 0.7482, 0.0929], ["As", 0.1147, 0.3722, 0.0456], ["As", 0.3857, 0.126, 0.0464], ["As", 0.1107, 0.8647, 0.0434], ["As", 0.3938, 0.6298, 0.0405], ["As", 0.6143, 0.3606, 0.05], ["As", 0.893, 0.1346, 0.0467], ["As", 0.6153, 0.8638, 0.046], ["As", 0.8832, 0.6327, 0.0416], ["Al", 0.9866, 0.2799, 0.9824], ["Ga", 0.2471, 0.9961, 0.0056], ["Al", 0.9841, 0.7905, 0.9758], ["Ga", 0.2565, 0.4953, 0.0045], ["Al", 0.4814, 0.2766, 0.9879], ["Ga", 0.7656, 0.9871, 0.0131], ["Al", 0.5074, 0.665, 0.9673], ["Ga", 0.7515, 0.4822, 0.0098], ["Y", 0.4968, 0.4193, 0.5881], ["Hf", 0.2618, 0.2433, 0.9371], ["O", 0.6899, 0.869, 0.5808], ["O", 0.3244, 0.4803, 0.6127], ["O", 0.5773, 0.7931, 0.9428], ["O", 0.0947, 0.9499, 0.8456], ["O", 0.6533, 0.0902, 0.6318], ["O", 0.0872, 0.3234, 0.7124], ["O", 0.018, 0.5106, 0.5358], ["O", 0.1925, 0.5934, 0.9571], ["O", 0.056, 0.0444, 0.759], ["O", 0.9891, 0.1736, 0.8495], ["O", 0.0838, 0.853, 0.9344], ["O", 0.5895, 0.4811, 0.8527], ["O", 0.0722, 0.4722, 0.6395], ["O", 0.1229, 0.0219, 0.5917], ["O", 0.5995, 0.3195, 0.9494], ["O", 0.0042, 0.6981, 0.7137], ["Y", 0.5263, 0.3094, 0.881], ["Y", 0.6439, 0.049, 0.8271], ["Y", 0.5085, 0.9844, 0.9511], ["O", 0.8243, 0.3481, 0.6225], ["Hf", 0.8595, 0.8704, 0.556], ["O", 0.6533, 0.5924, 0.9703], ["Hf", 0.0624, 0.8667, 0.7354], ["O", 0.5973, 0.6437, 0.4986], ["O", 0.2302, 0.3081, 0.5356], ["O", 0.4472, 0.0216, 0.6645], ["O", 0.7661, 0.4122, 0.797], ["O", 0.2137, 0.6857, 0.5174], ["Hf", 0.9285, 0.0217, 0.8088], ["O", 0.357, 0.9312, 0.5856], ["Hf", 0.529, 0.5204, 0.788], ["O", 0.8764, 0.0357, 0.5851], ["Y", 0.9935, 0.7838, 0.86], ["Y", 0.2471, 0.4181, 0.6743], ["Hf", 0.8598, 0.4316, 0.5613], ["O", 0.5105, 0.7889, 0.625], ["O", 0.341, 0.3508, 0.8896], ["Y", 0.755, 0.0109, 0.7055], ["O", 0.8061, 0.1701, 0.79], ["O", 0.9962, 0.9118, 0.5168], ["O", 0.0978, 0.3355, 0.9428], ["Hf", 0.2497, 0.7653, 0.9257], ["O", 0.5944, 0.116, 0.7291], ["O", 0.9278, 0.6823, 0.9328], ["O", 0.7245, 0.6336, 0.6982], ["Hf", 0.8588, 0.2995, 0.8371], ["O", 0.7696, 0.9521, 0.7761], ["O", 0.2123, 0.8364, 0.7687], ["Y", 0.7264, 0.3009, 0.7404], ["O", 0.7285, 0.7055, 0.88], ["O", 0.3465, 0.0621, 0.7546], ["O", 0.8491, 0.5765, 0.6123], ["O", 0.3446, 0.8784, 0.4948], ["Hf", 0.9913, 0.3196, 0.6552], ["O", 0.3797, 0.4185, 0.8041], ["Hf", 0.5356, 0.9597, 0.5967], ["O", 0.9129, 0.9116, 0.693], ["O", 0.1822, 0.7517, 0.6159], ["Y", 0.1843, 0.1478, 0.7186], ["O", 0.5829, 0.5696, 0.6343], ["Y", 0.0425, 0.515, 0.9167], ["Y", 0.2288, 0.5122, 0.5497], ["Hf", 0.1375, 0.2825, 0.8368], ["O", 0.5366, 0.0128, 0.5343], ["O", 0.1544, 0.6759, 0.8758], ["O", 0.7517, 0.2441, 0.5419], ["Y", 0.0127, 0.4929, 0.7501], ["O", 0.4112, 0.6458, 0.8165], ["O", 0.4079, 0.6529, 0.9197], ["Hf", 0.7867, 0.1773, 0.6005], ["O", 0.8774, 0.9553, 0.8669], ["O", 0.8622, 0.3978, 0.4934], ["O", 0.232, 0.2375, 0.785], ["O", 0.3674, 0.2658, 0.7036], ["Hf", 0.9949, 0.9885, 0.638], ["O", 0.4608, 0.2432, 0.6079], ["Hf", 0.4114, 0.2607, 0.7739], ["O", 0.5001, 0.183, 0.8236], ["Y", 0.0197, 0.6612, 0.6403], ["O", 0.1542, 0.2325, 0.6393], ["O", 0.66, 0.6491, 0.7934], ["O", 0.6794, 0.0801, 0.9692], ["Y", 0.0471, 0.0487, 0.9096], ["O", 0.1405, 0.4467, 0.8592], ["O", 0.9003, 0.6261, 0.8067], ["Hf", 0.4822, 0.9601, 0.734], ["O", 0.1731, 0.1031, 0.9658], ["Hf", 0.1342, 0.1931, 0.572], ["O", 0.4301, 0.1695, 0.943], ["O", 0.1239, 0.12, 0.5036], ["Hf", 0.7628, 0.5588, 0.8419], ["O", 0.3308, 0.8917, 0.9657], ["O", 0.8482, 0.3675, 0.9765], ["O", 0.9582, 0.8439, 0.7881], ["Hf", 0.7378, 0.4913, 0.6556], ["O", 0.4203, 0.4871, 0.5261], ["O", 0.9238, 0.1722, 0.9438], ["Y", 0.3048, 0.8729, 0.6489], ["O", 0.9528, 0.8283, 0.6085], ["O", 0.4745, 0.5919, 0.7264], ["O", 0.4054, 0.8073, 0.7089], ["Hf", 0.5579, 0.7043, 0.683], ["Hf", 0.5099, 0.1971, 0.6661], ["O", 0.7223, 0.2198, 0.8778], ["O", 0.8031, 0.7238, 0.5261], ["Hf", 0.7484, 0.7298, 0.945], ["Y", 0.5164, 0.7847, 0.8619], ["O", 0.866, 0.4172, 0.7026], ["O", 0.5698, 0.9649, 0.8833], ["O", 0.9816, 0.2719, 0.5797], ["O", 0.0008, 0.3531, 0.7997], ["O", 0.844, 0.8683, 0.9741], ["Y", 0.2004, 0.862, 0.5501], ["O", 0.507, 0.9117, 0.7975], ["O", 0.3482, 0.3629, 0.981], ["O", 0.1431, 0.9646, 0.681], ["O", 0.5554, 0.362, 0.7573], ["O", 0.6866, 0.4758, 0.5649], ["Y", 0.2702, 0.9744, 0.8224], ["Y", 0.3119, 0.6768, 0.7546], ["Y", 0.3126, 0.5301, 0.8666], ["O", 0.2077, 0.1526, 0.8782], ["O", 0.3325, 0.8516, 0.8738], ["O", 0.635, 0.3333, 0.6708], ["O", 0.867, 0.4452, 0.8786], ["O", 0.6366, 0.8586, 0.7085], ["Y", 0.7995, 0.7482, 0.7558], ["Hf", 0.7529, 0.2252, 0.9447], ["O", 0.1974, 0.5411, 0.7287], ["Y", 0.648, 0.6744, 0.5701], ["O", 0.9031, 0.1436, 0.6615]]}, "definitions": "The barrier for holes is the channel's valence edge less the insulator's, and that for electrons is the insulator's conduction edge less the channel's. By our own rule, the glass's valence edge passes over one filled level for every 20 anions, which in oxides usually puts it 0.2 to 0.7 eV under the highest, and with nitrogen can put it further. Its conduction edge passes over up to as many empty levels that are spread over fewer than ten atoms.", "run_times": ["r²SCAN and HSE06 on the channel's crystal in our DFT code (8 atoms): 41 s on 16 vCPUs (AMD EPYC).", "melt, quench and vibrations of the glass with PET-MAD, 6 runs (99 atoms): 831 to 927 s each on 4 vCPUs (Intel Xeon).", "r²SCAN relaxation of the glass in our DFT code, 6 runs (99 atoms): 112 to 301 s each on 16 vCPUs (AMD EPYC, Intel Xeon).", "levels of the glass in our DFT code, once with HSE06 and twice with dielectric-dependent PBE0, 6 runs (99 atoms): 342 to 863 s each on 16 vCPUs (AMD EPYC, Intel Xeon).", "melt and quench of the insulator on the channel with PET-MAD, 10 runs (221 atoms): 509 to 1,743 s each on 16 vCPUs (AMD EPYC, Intel Xeon).", "r²SCAN relaxation of the stack in our DFT code, 10 runs (221 atoms): 185 to 621 s each on 16 vCPUs (AMD EPYC, Intel Xeon)."]}